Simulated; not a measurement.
{"formula": "La3Co3Cu", "space_group": "Cmcm", "property": "relaxed structure and formation energy", "method": {"name": "r²SCAN", "program": "dft", "known_error": "On magnetic metals in our tests, it missed measured formation enthalpies by 0.08 eV per atom and volumes by 2% on average. Its competing phases and elements may have used any of our builds. Put on one zero, their energies agreed within 0.13 meV per atom in nine of ten, but about one magnetic run in fifty ended in another state."}, "notes": ["The hull is built from a list of measured and predicted phases of these elements, in the same method. Most of those were relaxed by a learned potential and then loosely by DFT, which in a few left the potential's cell as it was.", "In our tests the cohesive energies of 22 transition metals missed by 0.4 eV per atom on average, and a compound carries its elements' errors in proportion.", "The states at the Fermi level are averaged over about 0.1 eV.", "A label such as La1 counts that element's sites, in the structure's order.", "The formation energy is relative to double hcp La, ferromagnetic fcc Co (lower in r²SCAN than its usual form) and fcc Cu.", "Our list of phases has no other structure of this formula, so none was compared.", "r²SCAN puts the magnetic metals Cr, Fe and Co too low in energy beside many of their compounds, so one that has been made can seem unstable, most of all where that element is among its competing phases. In our tests, the formation energies of CoSb, Co₂P, Zr₂Co, HfCo₂, FeGe, FeSi and Cr₃Si lay about 0.1 to 0.2 eV per atom above measured ones, but those of Pt's alloys with Cr or Fe (CrPt₃, FePt, FePt₃ and Fe₃Pt) lay about as far below.", "r²SCAN can give a metal moments that are too large, or that the real one lacks, and can choose the wrong order."], "structure": {"cell": {"a": 4.489, "b": 10.414, "c": 12.512}, "sites": [["La", "4c", 0, 0.0287, 0.25], ["La", "8f", 0, 0.2638, 0.6018], ["Co", "4c", 0, 0.3426, 0.25], ["Co", "8f", 0, 0.441, 0.0822], ["Cu", "4a", 0, 0, 0]], "relaxed_in": "r²SCAN", "before_relaxation": {"source": "a calculated one from the Alexandria database", "space_group": "Cmcm", "cell": {"a": 4.438, "b": 10.111, "c": 12.835}, "sites": [["La", "4c", 0, 0.0142, 0.25], ["La", "8f", 0, 0.2787, 0.6019], ["Co", "4c", 0, 0.3304, 0.25], ["Co", "8f", 0, 0.4342, 0.0828], ["Cu", "4a", 0, 0, 0]]}}, "values": {"formation_energy_eV_per_atom": -0.01, "energy_above_hull_meV_per_atom": 82, "cohesive_energy_eV_per_atom": 4.28, "band_gap_eV": 0.0, "states_at_fermi_level_per_eV_per_atom": 0.6, "unenhanced_sommerfeld_coefficient_mJ_per_K2_per_mol_of_atoms": 1.41, "density_g_per_cm3": 7.46, "volume_Å3_per_atom": 20.89, "magnetic_order": "antiferromagnetic", "kind_of_order_is_decided_in_this_method": true, "net_moment_μB_per_formula_unit": 0.0, "dimensions_of_bonding": 3, "is_polar": false, "nearest_neighbours_Å": {"Co–Co": 2.34, "Co–Cu": 2.54, "La–Co": 2.95}, "neighbours": {"La1": "7 Co (2 at 2.97, 4 at 3.21 and 1 at 3.27 Å), 2 Cu at 3.14 Å and 6 La (2 at 3.57 and 4 at 3.63 Å)", "La2": "6 Co at 2.95 to 3.12 Å, 3 Cu (1 at 3.03 and 2 at 3.57 Å) and 6 La at 3.41 to 3.71 Å", "Co1": "2 Co at 2.34 Å (128° apart) and 7 La (2 at 2.97, 4 at 3.12 and 1 at 3.27 Å)", "Co2": "2 Co at 2.34 and 2.40 Å, 2 Cu at 2.54 Å and 6 La at 2.95 to 3.21 Å", "Cu": "4 Co at 2.54 Å and 8 La (2 at 3.03, 2 at 3.14 and 4 at 3.57 Å) [distorted icosahedron]"}, "lowest_mixture_of_other_formulas": [{"formula": "LaCo", "space_group": "P6_3/mmc", "share_of_atoms": 0.643, "formation_energy_eV_per_atom": -0.07, "structure_is_from": "our own calculations"}, {"formula": "LaCu2", "space_group": "P6/mmm", "share_of_atoms": 0.214, "formation_energy_eV_per_atom": -0.195, "structure_is_from": "the Materials Project"}, {"formula": "LaCo3", "space_group": "R-3m", "share_of_atoms": 0.143, "formation_energy_eV_per_atom": -0.036, "structure_is_from": "Alexandria"}], "energy_above_that_mixture_meV_per_atom": 82}, "notes_on_the_results": {"notes": ["DFT reaches this structure both by itself and after a learned potential has taken the relaxation's first steps. No distortion of lower symmetry was looked for, except any that an order of spins or orbitals brings, so the crystal may be unstable against one."]}, "run_times": {"relaxation_and_ground_state": ["The learned potential PET-OMat, first guess at the structure, which DFT may not use (14 atoms): 16 s on 4 vCPUs (AMD EPYC).", "r²SCAN single point, 3 runs (14 atoms): from 24 s (180 k-points, light settings) to 33 s (40 k-points, spin-polarised) on 4 vCPUs (AMD EPYC), summing to 87 s.", "r²SCAN single point, 24 runs (spin-polarised): from 24 s (14 atoms, 192 k-points, light settings) to 80 s (28 atoms, 90 k-points, light settings) on 16 vCPUs, summing to 19 min.", "r²SCAN relaxation, 3 runs (spin-polarised): from 23 s (14 atoms, 72 k-points, 5 steps) to 71 s (14 atoms, 180 k-points, 9 steps) on 16 vCPUs (AMD EPYC), summing to 2.5 min.", "r²SCAN single point (14 atoms, 180 k-points, spin-polarised, light settings): 2.7 min on 16 vCPUs (AMD EPYC).", "r²SCAN single point with band energies (28 atoms, 162 k-points, bands at 102 k-points, spin-polarised): 2.8 min on 16 vCPUs (AMD EPYC).", "Together these used 7.4 vCPU-hours."]}}